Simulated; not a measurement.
{"formula": "KNaOsCl6", "space_group": "P312", "property": "magnetic ground state among collinear orders", "method": {"name": "r²SCAN+rVV10", "program": "dft", "known_error": "On insulators without a U in our tests, it told rightly whether a magnet has a net moment or is an antiferromagnet in 124 of 135, missed measured ordered moments by 0.4 μB on average, and gave an order to 9 of 22 that really have none. Its competing phases and elements may have used any of our builds. Put on one zero, their energies agreed within 0.13 meV per atom in nine of ten, but about one magnetic run in fifty ended in another state."}, "notes": ["The moments are spins alone, and a site's is that within a sphere whose radius is about 0.4 of its atom's shortest bond. That holds only a third to three quarters of a 4d or 5d ion's spin.", "The values with spin–orbit coupling rest on a further run, with no atom moved and the spins started along c. All the others leave it out.", "Without a U, the gap in r²SCAN+rVV10 of a compound with moments on an open d shell can be several times too narrow.", "The magnetic orders were compared without spin–orbit coupling, which is strong on Os, and can change which is lowest."], "caution": "Some of these results are doubtful; see the notes after them.", "values": {"magnetic_order": "antiferromagnetic", "kind_of_order_is_decided_in_this_method": true, "net_moment_μB_per_formula_unit": 0.0, "site_moments_μB": {"Os": [1.19, -1.19], "Cl": [0.05, -0.05]}, "with_spin_orbit": {"sizes_of_spin_moments_μB": {"Os": 1.1}}, "without_it_on_the_same_k_points": {"sizes_of_spin_moments_μB": {"Os": 1.19}}, "list_of_orders_from_another_structure_or_filling": [{"order": "the ground state's order (spins opposed in all of the Os–Os pairs at 6.39 Å and 2/3 at 6.72 Å)", "energy_meV_per_magnetic_atom": -87}, {"order": "spins opposed in none of the Os–Os pairs at 6.39 Å and 2/3 at 6.72 Å", "energy_meV_per_magnetic_atom": -83}, {"order": "spins opposed in all of the Os–Os pairs at 6.39 Å and none at 6.72 Å", "energy_meV_per_magnetic_atom": -1.8}, {"order": "parallel spins", "energy_meV_per_magnetic_atom": 0}]}, "structure": {"cell": {"a": 6.722, "c": 6.386}, "sites": [["K", "1a", 0, 0, 0], ["Na", "1d", "1/3", "2/3", 0.5], ["Os", "1f", "2/3", "1/3", 0.5], ["Cl", "6l", 0.3881, 0.0455, 0.7132]], "relaxed_in": "r²SCAN+rVV10", "starting_structure": "a calculated one from the Alexandria database"}, "ground_state": {"method": "r²SCAN+rVV10", "program": "dft", "energy_above_hull_meV_per_atom": 59}, "notes_on_the_results": {"notes": ["By their coarse meshes of k-points, the list's energies can be several meV off.", "Spins are opposed in all of the Os–Os pairs at 6.39 Å and in 2/3 at 6.72 Å. The spins form alternating (101) layers, 4.3 Å apart. With its spins parallel, the net moment is 2.00 μB per formula unit, which counts the spin outside the spheres too.", "This is the lowest state found from seven collinear starts. The list's distances and energies, per Os, are from rougher runs with fewer k-points, on the structure to which parallel spins first relaxed. With the two compared states relaxed and with the full k-points, this state lies 1.3 meV per Os below parallel spins. The list leaves out the state without moments, which lies at +543. In the list, the states at −1.8 and 0 are metals.", "The starting structure's symmetry leaves electrons in a partly filled degenerate level, which this order's lower symmetry splits. Parallel spins weren't found with the same distortion, so the small difference between the two may hold more than a coupling of the spins.", "In its magnetic order, a distortion strains the crystal by up to 0.8% and shifts atoms by up to 0.06 Å, which is averaged out in the structure that is given.", "The list is from before parallel spins gained 90 meV per Os, so its differences hold much of that gain, and aren't couplings of the spins.", "By the formula's charges, its Os has four 5d electrons, and in an octahedron spin–orbit coupling usually leaves such an ion with no moment (J = 0). So the real crystal may well have no moments on Os, and no order of them. In our tests K₂OsBr₆ and Ba₂YIrO₆ kept their moments even with the coupling, though both are really non-magnetic (Warzanowski et al., doi:10.1103/PhysRevB.108.125120, 2023; and Hammerath et al., arXiv:1707.06027, 2017)."]}}